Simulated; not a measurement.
{"formula": "K5AgO2Se", "space_group": "P4/mmm", "property": "refractive index and optical absorption", "method": {"name": "r²SCAN+rVV10 by independent particles, moved to HSE06's gap, without excitons, local fields, phonons or spin–orbit coupling", "program": "dft", "known_error": "In our tests on 54 crystals with direct gaps over 1.2 eV, it missed the refractive index measured below the gap by 3% on average, while Abbe numbers were about a quarter too high, and absorption near the edge was often only half the measured."}, "notes": ["The onsets share the error of HSE06's gap. In our tests on 80 compounds of Cu or Ag, HSE06 missed the measured gap by 0.35 eV on average, and was usually too narrow.", "The remaining notes are on the crystal's structure and ground state.", "r²SCAN+rVV10 puts Cu's and Ag's filled d levels too high, so such a compound's gap is typically 0.6 to 1.1 eV too narrow, and can close."], "structure": {"cell": {"a": 5.222, "c": 9.167}, "sites": [["K", "1a", 0, 0, 0], ["K", "4i", 0, 0.5, 0.2457], ["Ag", "1b", 0, 0, 0.5], ["O", "2g", 0, 0, 0.2815], ["Se", "1c", 0.5, 0.5, 0]], "relaxed_in": "r²SCAN+rVV10", "starting_structure": "a calculated one from the Open Quantum Materials Database"}, "values": {"refractive_index_at_long_wavelengths": 1.77, "electronic_permittivity": 3.13, "refractive_index_at_589_nm": 1.84, "refractive_index_at_589_nm_by_polarisation": {"across c": 1.8, "along c": 1.91}, "birefringence_at_long_wavelengths": 0.082, "birefringence_at_589_nm": 0.103, "abbe_number": 14, "onset_of_direct_absorption_at_1_per_μm_eV": 3.33, "onset_above_band_gap_eV": 0.49, "onset_of_direct_absorption_at_10_per_μm_eV": 3.98, "direct_absorption_at_589_nm_per_μm": 0, "efficiency_of_an_ideal_solar_cell_0.5_μm_thick_by_direct_absorption_percent": 2.1}, "ground_state": {"method": "r²SCAN+rVV10", "program": "dft", "energy_above_hull_meV_per_atom": 0, "magnetic_order": "none"}, "notes_on_the_results": {"notes": ["Every transition is moved up by 1.06 eV, which makes the least direct gap 2.91 eV, as in HSE06. The band gap in HSE06 is 2.83 eV, and without phonons nothing is absorbed between the two.", "The transition across r²SCAN+rVV10's least direct gap, at X, is forbidden or nearly so: its Kane energy 2|p|²/m is under 0.01 eV. The first transition at that point whose mean Kane energy is 1 eV or more lies 1.48 eV higher.", "Direct absorption that is under 1 per μm, but can still matter in a thick piece, begins at the least direct gap of 2.91 eV.", "Some polarisation reaches 1 per μm at 3.29 eV, and at 3.56 eV all of them do, a spread of 0.27 eV. By axis, it is first reached at 3.56 eV across c and 3.29 eV along c.", "Up to 10 eV, the mean ε₂, smoothed by 0.1 eV, has peaks of 2.8 at 4.6 eV, 3.6 at 6.0 eV and 4.0 at 7.9 eV.", "Sunlight (AM1.5G) offers 2.8 mA/cm² above the band gap of 2.83 eV, of which a film 500 nm thick on a mirror, with no reflection at its front, absorbs 0.9 by direct transitions. With only the radiative loss of a perfect absorber with that gap, a film's efficiency would be 2.1%."]}, "run_times": {"this_property": ["HSE06 single point with band energies (9 atoms, 75 k-points, bands at 4 k-points): 17 s on 16 vCPUs (AMD EPYC).", "r²SCAN+rVV10 single point with independent-particle optics (9 atoms, 64 k-points, 91 bands, k·p interpolation between the k-points): 30 s on 4 vCPUs (Intel Xeon).", "r²SCAN+rVV10 single point with independent-particle optics (9 atoms, 64 k-points, 1 k-point for the optics, 17 empty bands): 28 s on 4 vCPUs (Intel Xeon).", "Together these used 8.4 vCPU-minutes."]}}